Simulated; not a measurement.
{"formula": "VS2", "space_group": "I-4m2", "property": "magnetic ground state among collinear orders", "method": {"name": "r²SCAN", "program": "dft", "known_error": "On metals of V to Ni other than oxides and halides in our tests, it told rightly whether a magnet has a net moment or is an antiferromagnet in 82 of 96, made strong magnets' net moments 14% too large on average, and gave moments to 13 of 22 that have no magnetic order. Its competing phases and elements may have used any of our builds. Put on one zero, their energies agreed within 0.13 meV per atom in nine of ten, but about one magnetic run in fifty ended in another state."}, "notes": ["The moments are spins alone, and a site's is that within a sphere whose radius is about 0.4 of its atom's shortest bond.", "A label such as S2 counts that element's sites, in the structure's order.", "The polarisation is averaged over about 0.1 eV.", "Without a U, r²SCAN can turn an insulating sulfide or selenide with moments into a metal, as r²SCAN did GaV₄S₈ in our tests, though most such metals had no gap in HSE06 either.", "r²SCAN can give a metal moments that are too large, or that the real one lacks, and can choose the wrong order."], "caution": "Some of these results are doubtful; see the notes after them.", "values": {"magnetic_order": "ferromagnetic", "kind_of_order_is_decided_in_this_method": true, "net_moment_μB_per_formula_unit": 1.0, "magnetisation_T": 0.21, "site_moments_μB": {"V": 1.04, "S2": -0.11, "S1": -0.1}, "spin_polarisation_at_fermi_level_percent": 100, "whole_band_gap_of_the_insulating_spin_eV": 0.51, "list_of_orders_from_another_structure_or_filling": [{"order": "parallel spins", "energy_meV_per_magnetic_atom": 0}, {"order": "spins opposed in 1/4 of the V–V pairs at 3.35 Å and half at 5.81 Å", "energy_meV_per_magnetic_atom": 26}, {"order": "spins opposed in 2/3 of the V–V pairs at 3.35 Å and 2/3 at 5.81 Å", "energy_meV_per_magnetic_atom": 37}, {"order": "spins opposed in 1/3 of the V–V pairs at 3.35 Å and 2/3 at 5.81 Å", "energy_meV_per_magnetic_atom": 37}]}, "structure": {"cell": {"a": 6.746, "c": 9.634}, "sites": [["V", "8i", 0.2263, 0, 0.1463], ["S", "8i", 0.2513, 0, 0.8807], ["S", "8i", 0.2615, 0, 0.3771]], "relaxed_in": "r²SCAN", "starting_structure": "a calculated one from the Materials Project"}, "ground_state": {"method": "r²SCAN", "program": "dft", "energy_above_hull_meV_per_atom": 63}, "notes_on_the_results": {"notes": ["By their coarse meshes of k-points, the list's energies can be several meV off.", "The runs in the list of orders had another structure, spin state or filling of the orbitals than the ground state, so their energies don't measure the coupling of its spins.", "The crystal's relaxation began in space group Fd-3m with 12 atoms in the primitive cell, and didn't keep that symmetry.", "Another structure of this formula, one from the Materials Project in space group P6_3/mmc, lies 46 meV per atom below the crystal.", "This is the lowest state found from six collinear starts. The list's distances and energies, per V, are from rougher runs with fewer k-points, on the structure to which parallel spins first relaxed. With the two compared states relaxed and with the full k-points, the best other state (spins opposed in 1/3 of the pairs at 3.35 Å and 2/3 at 5.81 Å) lies 25 meV per V higher. The list leaves out further states, from +51 up.", "Parallel spins gain 63 meV per V by a distortion that changes the crystal's symmetry, to which an opposed order led, and the comparison allows for that.", "It is a half-metal, with its gap in the minority spin."]}}